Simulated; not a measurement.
{"formula": "Ti4WMn5", "space_group": "P4/mmm", "property": "magnetic moments under pressure", "method": {"name": "r²SCAN, from cells of slightly less and more volume with the shape and atoms relaxed, at 0 K", "program": "dft", "known_error": "In our tests of r²SCAN on three strongly magnetic metals, the net moment's fall with pressure was within 12% of the measured one in two of them, but three times too small in YFe₂, and in 29 crystals whose d ln m/d ln V was 1 or more, another meta-GGA found no magnetic order in half, and typically differed by a factor of two in the rest."}, "notes": ["The values leave out spin–orbit coupling.", "The remaining notes are on the crystal's structure and ground state.", "r²SCAN can give a metal moments that are too large, or that the real one lacks, and can choose the wrong order."], "caution": "The crystal's structure or ground state is in some doubt; see the notes after the results.", "structure": {"cell": {"a": 2.985, "c": 15.028}, "sites": [["Ti", "2g", 0, 0, 0.1975], ["Ti", "2g", 0, 0, 0.3961], ["W", "1a", 0, 0, 0], ["Mn", "1d", 0.5, 0.5, 0.5], ["Mn", "2h", 0.5, 0.5, 0.0963], ["Mn", "2h", 0.5, 0.5, 0.2985]], "relaxed_in": "r²SCAN", "starting_structure": "a calculated one from the Alexandria database"}, "values": {"log_moment_slope_with_log_volume": 4.87, "hydrostatic_bulk_modulus_GPa": 153}, "ground_state": {"method": "r²SCAN", "program": "dft", "energy_above_hull_meV_per_atom": 34, "magnetic_order": "antiferromagnetic", "kind_of_order_is_decided_in_this_method": false}, "notes_on_the_results": {"notes": ["With 2% less and more volume (steps of 0.02 in ln V), and the shape and atoms relaxed, in the same magnetic order, the pressure changes by +3.28 and −2.86 GPa, which is a bulk modulus of 153 GPa. Each 1% of volume changes a by 0.30% and c by 0.40%.", "The integral of the spin density's size, which is 0.89 μB per atom, changes by −9.21% when squeezed and by +10.26% when stretched, so d ln m/d ln V is 4.87.", "The remaining notes are on the crystal's structure and ground state.", "The magnetic order is undecided, since the lowest states are too close to rank with confidence."]}, "run_times": {"this_property": ["r²SCAN relaxation in a fixed cell, 5 runs (20 atoms, 324 k-points, spin-polarised): from 52 s (2 steps) to 1.9 min (4 steps) on 16 vCPUs (AMD EPYC), summing to 7.4 min."]}}